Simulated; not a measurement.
{"property": "hyperfine couplings of a paramagnetic defect, as ESR and ENDOR would see them", "host": "cubic BN", "formula": "BN", "defect": "O on a site of N next to a vacancy of B", "symbol": "O_N–v_B", "charge": 1, "spin_S": "3/2", "method": "Every coupling is calculated by DFT, and not measured, in the plane-wave PAW program VASP 6.6.1 (a patched build), with the tensors as in Szász, Hornos, Marsman and Gali (Phys. Rev. B 88, 075202). Each is under its method's name: the screened hybrid HSE06; DD-PBE0, an unscreened hybrid with a share of 1/ε∞ = 0.224 of exact exchange (with ε∞ from r²SCAN in our DFT code); the meta-GGA r²SCAN; or the GGA PBEsol. With less exact exchange a trapped carrier tends to spread further. The cell has 216 sites, on r²SCAN's lattice from our DFT code, with the Γ point alone, a cutoff of 400 eV and the PAW files B, N and O. The starting structure and the spin came from an earlier search over sites, shapes and spins, in r²SCAN and HSE06 in our DFT code. HSE06 relaxed it at that spin, aiming at forces under 0.05 eV/Å. Each method was then made self-consistent at that one structure and spin, from HSE06's orbitals. The contact term includes VASP's perturbative term for the core's polarisation at B, N and O, which VASP finds with a GGA's potential in every method. No zero-field splitting is given, since this method can't give one for spins on heavier atoms or on separate anions. The calculation is scalar-relativistic, with no spin–orbit coupling, and so has no g shift and no orbital term. It has no vibrations either. Nuclear spins, moments and abundances are from EasySpin's table, after Stone (IAEA INDC(NDS)-0658 and 0650).", "lab_check": "For nuclei other than transition-metal guests' own, the method passed its check against 73 measured couplings of 45 centres: HSE06's median error in a coupling's size was 7%, with 65 within 30%. DD-PBE0's was 7%, r²SCAN's 10% and PBEsol's 19%. HSE06's median error in 16 measured quadrupole couplings' sizes was 8%, and 58 of 71 centres had the point group of their source's model. Signs weren't checked, and many of the measured values were read from abstracts or from others' tables. Another 8 measured centres have no finished calculation.", "known_error": "In tests in HSE06 on a few centres, the largest coupling of the atom with the most spin changed by up to 7% in a cell twice as large (5 centres, in SiC, AlN, Si₃N₄ and HfO₂), by up to 3% with a higher cutoff and finer grids (9 centres), and by under 1% when relaxed further (10). In the first two of those tests, weaker couplings changed by up to 11% and 6%. All of those were at the Γ point. For five more centres in smaller cells of InGaZnO₄, In₂O₃ and ZnO, three of them at a mean-value point, the higher cutoff and finer grids changed none by over 4%. In narrower gaps the spin reaches further, and the errors are larger: for Se⁺ in Si, in PBEsol, 512 sites on a mesh changed the nearest Si's coupling by about 20%, and a weaker one by over a factor of two. Each PAW file was tested on a few small radicals or free ions, against all-electron X2C in PySCF in the same functional, with the coupling's operator by our own code. Each isotope below has VASP's error in a for the worst test with s-like spin, and for the worst with pure p or d spin, whose a comes from polarisation alone, where there was such a test. Those errors are percentages of the all-electron HSE06 value, and a positive one lies on the side away from zero. With p or d spin, much of r²SCAN's and PBEsol's difference from HSE06 in a is this error in the core's treatment, so b and the atoms' spins compare the functionals more fairly. The field gradients weren't tested in that way. Quadrupole couplings of B, Zn, Ga, Ge and In may be somewhat off. Searching 61 defects again, with three times the random moves, found a lower state at 7 of their 183 stable charges (4%).", "definitions": "Couplings are for H = S·A·I, with the state's whole spin S, and include the sign of the isotope's magnetic moment. The isotropic part a is the contact term. The axial part b is half of the dipolar principal value of largest size, so an axial tensor has a + 2b along its axis and a − b across it. At g = 2, 28.0 MHz splits a line by 1 mT. Vzz is the electric field gradient's principal value of largest size, and η is |Vxx − Vyy|/|Vzz|. In the methods other than HSE06, b and Vzz are from the principal values whose axes lie nearest to HSE06's. An atom's spin is the net spin, in electrons, of all the space that is nearer to it than to any other atom, so a vacancy's is shared among its neighbours. The parts by angular momentum are those within its PAW sphere, which misses much of a diffuse orbital and can take in some of a neighbour's. Places are in Å from the defect's middle. They and the axes are in the Cartesian frame of the primitive cell below. A small v is a vacancy.", "notes": ["The search's lowest state has opposed spins, whose couplings one determinant can't give, so the state with those spins parallel is given by our choice.", "Another state, with Sz = 1/2, was relaxed too, and in HSE06 lies 0.16 eV below this one, so this isn't HSE06's ground state. That one has opposed spins, and so is a mixture of spin states, whose own energies usually lie further apart."], "structure_in_HSE06": {"in_words": "One O lies on a 4-fold site of N, with 3 B at 1.55 Å. A 4-fold site of B is empty, 1.67 Å from the O.", "atoms_as_element_x_y_z_spin": ["O 0.48 -0.48 -0.48 0.06", "B 1.34 -1.34 0.48 0.00", "B -0.48 -1.34 -1.34 0.00", "B 1.34 0.48 -1.34 0.00", "N 0.53 1.50 1.50 0.76", "N -1.50 1.50 -0.53 0.76", "N -1.50 -0.53 1.50 0.76"]}, "spin_on_all_atoms_by_element": {"HSE06": {"B": -0.03, "N": 2.98, "O": 0.06}, "DD-PBE0": {"B": -0.03, "N": 2.97, "O": 0.06}, "r²SCAN": {"B": -0.07, "N": 3.01, "O": 0.06}, "PBEsol": {"B": 0.08, "N": 2.87, "O": 0.06}}, "isotopes": {"¹⁷O": {"I": "5/2", "γ/2π_MHz/T": -5.774, "Q_barn": -0.0256, "natural_abundance_percent": 0.038, "tests_on_radicals": {"with s-like spin": {"all_electron_a_in_HSE06_MHz": -275, "VASP's_error_percent": {"HSE06": 3, "r²SCAN": 15, "PBEsol": 6}}, "with pure p spin": {"all_electron_a_in_HSE06_MHz": -58.8, "VASP's_error_percent": {"HSE06": 5, "r²SCAN": 69, "PBEsol": 19}}, "VASP's_error_in_b_in_HSE06_percent": 2}}, "¹⁴N": {"I": "1", "γ/2π_MHz/T": 3.078, "Q_barn": 0.02044, "natural_abundance_percent": 99.632, "tests_on_radicals": {"with s-like spin": {"all_electron_a_in_HSE06_MHz": 127, "VASP's_error_percent": {"HSE06": 2, "r²SCAN": 13, "PBEsol": 5}}, "with pure p spin": {"all_electron_a_in_HSE06_MHz": 26.2, "VASP's_error_percent": {"HSE06": 6, "r²SCAN": 67, "PBEsol": 22}}, "VASP's_error_in_b_in_HSE06_percent": 3}}, "¹¹B": {"I": "3/2", "γ/2π_MHz/T": 13.663, "Q_barn": 0.04059, "natural_abundance_percent": 80.1, "tests_on_radicals": {"with s-like spin": {"all_electron_a_in_HSE06_MHz": 375, "VASP's_error_percent": {"HSE06": 1, "r²SCAN": 2, "PBEsol": 4}}, "with pure p spin": {"all_electron_a_in_HSE06_MHz": -22.0, "VASP's_error_percent": {"HSE06": 99, "r²SCAN": -81, "PBEsol": 5}}, "VASP's_error_in_b_in_HSE06_percent": 2}}}, "about_the_shells": "No symmetry was imposed on the runs. The approximate point group has those of the crystal's operations that keep the nearby atoms within 0.07 Å (0.2 Å in a flexible network, if its bonds match), and the main spins and their couplings within 15%, in HSE06 or on a mesh if one was run. Spins and tensors are averaged over it, since the supercell and its k-point often have less symmetry than the defect. Where they split like nuclei by more than that, the group found is too low. A shell is the nuclei of one element that lie about as far from the defect's middle and whose principal values match within about 5% of the largest, by symmetry or by chance. Its values are their mean, and its place, neighbours and axis are those of one of them. Only the defect's own atoms, those with the most spin and the most strongly coupled are given, and none that lies nearly as close to the defect's image in the next cell. The values are for one frozen structure, whose spin can be gathered on fewer atoms than ESR finds. A real centre that hops or tunnels between like distortions shows their average, and one on another of the host's sites may differ.", "approximate_point_group": "C3v", "shells": [{"nucleus": "¹⁷O", "count": 1, "role": "the defect's own", "place_Å": "0.48 -0.48 -0.48", "from_the_nearest_atom_with_the_most_spin_Å": 2.81, "neighbours": "3 B at 1.55 Å", "spin_on_each_atom": {"HSE06": 0.057, "DD-PBE0": 0.059, "r²SCAN": 0.064, "PBEsol": 0.055}, "spin_in_its_sphere_in_HSE06": {"s": 0.004, "p": 0.048}, "isotropic_a_MHz": {"HSE06": -9.14, "DD-PBE0": -9.05, "r²SCAN": -8.59, "PBEsol": -3.11}, "core's_part_of_a_in_HSE06_MHz": 2.68, "axial_b_MHz": {"HSE06": -3.15, "DD-PBE0": -3.25, "r²SCAN": -3.57, "PBEsol": -2.83}, "principal_values_in_HSE06_MHz": [-15.4, -5.99, -5.99], "axis_of_b_in_HSE06": "0.58 -0.58 -0.58", "quadrupole_coupling_eQVzz/h_MHz": {"HSE06": 6.34, "DD-PBE0": 6.29, "r²SCAN": 6.08, "PBEsol": 6.35}, "η_in_HSE06": 0.0}, {"nucleus": "¹⁴N", "count": 3, "role": "the one with the most spin in HSE06", "place_Å": "-1.50 1.50 -0.53", "neighbours": "3 B at 1.53 Å", "spin_on_each_atom": {"HSE06": 0.76, "DD-PBE0": 0.752, "r²SCAN": 0.708, "PBEsol": 0.577}, "spin_in_its_sphere_in_HSE06": {"s": 0.024, "p": 0.525}, "isotropic_a_MHz": {"HSE06": 13.8, "DD-PBE0": 13.2, "r²SCAN": 20.1, "PBEsol": 9.19}, "core's_part_of_a_in_HSE06_MHz": -13.1, "axial_b_MHz": {"HSE06": 13.1, "DD-PBE0": 13.0, "r²SCAN": 12.3, "PBEsol": 9.78}, "principal_values_in_HSE06_MHz": [39.9, 0.72, 0.68], "axis_of_b_in_HSE06": "-0.59 0.59 -0.56", "quadrupole_coupling_eQVzz/h_MHz": {"HSE06": 3.49, "DD-PBE0": 3.43, "r²SCAN": 2.94, "PBEsol": 1.7}, "η_in_HSE06": 0.0}, {"nucleus": "¹¹B", "count": 3, "place_Å": "-2.30 2.30 0.50", "from_the_nearest_atom_with_the_most_spin_Å": 1.53, "neighbours": "4 N at 1.53 to 1.57 Å", "spin_on_each_atom": {"HSE06": -0.005, "DD-PBE0": -0.004, "r²SCAN": -0.008, "PBEsol": 0.001}, "spin_in_its_sphere_in_HSE06": {"s": -0.005, "p": -0.012}, "isotropic_a_MHz": {"HSE06": -7.56, "DD-PBE0": -7.4, "r²SCAN": -8.55, "PBEsol": -5.05}, "core's_part_of_a_in_HSE06_MHz": 0.6, "axial_b_MHz": {"HSE06": 1.11, "DD-PBE0": 1.11, "r²SCAN": 1.03, "PBEsol": 0.87}, "principal_values_in_HSE06_MHz": [-9.14, -8.2, -5.34], "axis_of_b_in_HSE06": "0.60 -0.60 -0.52", "quadrupole_coupling_eQVzz/h_MHz": {"HSE06": 0.33, "DD-PBE0": 0.33, "r²SCAN": 0.34, "PBEsol": 0.33}, "η_in_HSE06": 0.07}, {"nucleus": "¹¹B", "count": 6, "place_Å": "1.33 0.47 2.30", "from_the_nearest_atom_with_the_most_spin_Å": 1.53, "neighbours": "4 N at 1.53 to 1.57 Å", "spin_on_each_atom": {"HSE06": -0.006, "DD-PBE0": -0.006, "r²SCAN": -0.009, "PBEsol": 0.001}, "spin_in_its_sphere_in_HSE06": {"s": -0.005, "p": -0.014}, "isotropic_a_MHz": {"HSE06": -7.36, "DD-PBE0": -7.18, "r²SCAN": -8.28, "PBEsol": -4.75}, "core's_part_of_a_in_HSE06_MHz": 0.72, "axial_b_MHz": {"HSE06": 1.11, "DD-PBE0": 1.1, "r²SCAN": 1.0, "PBEsol": 0.85}, "principal_values_in_HSE06_MHz": [-8.88, -8.07, -5.13], "axis_of_b_in_HSE06": "0.61 -0.57 0.55", "quadrupole_coupling_eQVzz/h_MHz": {"HSE06": 0.25, "DD-PBE0": 0.25, "r²SCAN": 0.27, "PBEsol": 0.28}, "η_in_HSE06": 0.56}, {"nucleus": "¹⁴N", "count": 3, "place_Å": "-3.20 -0.42 3.20", "from_the_nearest_atom_with_the_most_spin_Å": 2.41, "neighbours": "4 B at 1.57 Å", "spin_on_each_atom": {"HSE06": 0.057, "DD-PBE0": 0.057, "r²SCAN": 0.061, "PBEsol": 0.058}, "spin_in_its_sphere_in_HSE06": {"s": 0.004, "p": 0.044}, "isotropic_a_MHz": {"HSE06": 2.82, "DD-PBE0": 2.76, "r²SCAN": 3.21, "PBEsol": 2.16}, "core's_part_of_a_in_HSE06_MHz": -1.13, "axial_b_MHz": {"HSE06": 1.24, "DD-PBE0": 1.25, "r²SCAN": 1.32, "PBEsol": 1.15}, "principal_values_in_HSE06_MHz": [5.3, 1.58, 1.57], "axis_of_b_in_HSE06": "0.68 0.27 -0.68", "quadrupole_coupling_eQVzz/h_MHz": {"HSE06": 0.42, "DD-PBE0": 0.43, "r²SCAN": 0.4, "PBEsol": 0.27}, "η_in_HSE06": 0.09}, {"nucleus": "¹⁴N", "count": 6, "place_Å": "-3.20 1.39 -2.23", "from_the_nearest_atom_with_the_most_spin_Å": 2.41, "neighbours": "4 B at 1.56 to 1.57 Å", "spin_on_each_atom": {"HSE06": 0.052, "DD-PBE0": 0.052, "r²SCAN": 0.053, "PBEsol": 0.051}, "spin_in_its_sphere_in_HSE06": {"s": 0.004, "p": 0.04}, "isotropic_a_MHz": {"HSE06": 2.65, "DD-PBE0": 2.6, "r²SCAN": 2.94, "PBEsol": 2.03}, "core's_part_of_a_in_HSE06_MHz": -1.02, "axial_b_MHz": {"HSE06": 1.13, "DD-PBE0": 1.13, "r²SCAN": 1.14, "PBEsol": 0.97}, "principal_values_in_HSE06_MHz": [4.9, 1.54, 1.51], "axis_of_b_in_HSE06": "0.68 -0.31 0.66", "quadrupole_coupling_eQVzz/h_MHz": {"HSE06": 0.42, "DD-PBE0": 0.42, "r²SCAN": 0.39, "PBEsol": 0.3}, "η_in_HSE06": 0.04}, {"nucleus": "¹¹B", "count": 3, "place_Å": "-4.10 4.10 0.49", "from_the_nearest_atom_with_the_most_spin_Å": 3.81, "neighbours": "4 N at 1.56 to 1.57 Å", "spin_on_each_atom": {"HSE06": 0.006, "DD-PBE0": 0.006, "r²SCAN": 0.007, "PBEsol": 0.007}, "spin_in_its_sphere_in_HSE06": {"s": 0.001, "p": 0.005}, "isotropic_a_MHz": {"HSE06": 0.71, "DD-PBE0": 0.72, "r²SCAN": 0.52, "PBEsol": 0.32}, "core's_part_of_a_in_HSE06_MHz": -0.23, "axial_b_MHz": {"HSE06": 0.45, "DD-PBE0": 0.45, "r²SCAN": 0.48, "PBEsol": 0.45}, "principal_values_in_HSE06_MHz": [1.6, 0.28, 0.26], "axis_of_b_in_HSE06": "0.63 -0.63 -0.45", "quadrupole_coupling_eQVzz/h_MHz": {"HSE06": 0.12, "DD-PBE0": 0.12, "r²SCAN": 0.12, "PBEsol": 0.08}}, {"nucleus": "¹¹B", "count": 6, "place_Å": "3.13 0.48 4.10", "from_the_nearest_atom_with_the_most_spin_Å": 3.82, "neighbours": "4 N at 1.56 Å", "spin_on_each_atom": {"HSE06": 0.005, "DD-PBE0": 0.005, "r²SCAN": 0.005, "PBEsol": 0.005}, "spin_in_its_sphere_in_HSE06": {"s": 0.001, "p": 0.004}, "isotropic_a_MHz": {"HSE06": 0.77, "DD-PBE0": 0.77, "r²SCAN": 0.66, "PBEsol": 0.44}, "core's_part_of_a_in_HSE06_MHz": -0.18, "axial_b_MHz": {"HSE06": 0.39, "DD-PBE0": 0.39, "r²SCAN": 0.38, "PBEsol": 0.33}, "principal_values_in_HSE06_MHz": [1.54, 0.41, 0.35], "axis_of_b_in_HSE06": "0.66 -0.46 0.60", "quadrupole_coupling_eQVzz/h_MHz": {"HSE06": 0.08, "DD-PBE0": 0.08, "r²SCAN": 0.06, "PBEsol": 0.04}}], "agreement_between_methods": {"about": "Each is against HSE06. The overlap is 1 − Σ|s − s′|/Σ(|s| + |s′|) over all atoms, and is 1 where their spins are the same. The counts and the mean are over the shells above that have a principal value of 5 MHz or more in HSE06, and the mean is of the changes' sizes, in the principal value whose axis lies nearest to that of HSE06's largest. DD-PBE0 has nearly HSE06's share of exact exchange in this host, so their agreement is little test.", "DD-PBE0": {"overlap_of_the_atoms'_spins": 0.99, "shells_with_the_same_sign_of_a": "5 of 5", "same_strongest_shell": true, "mean_change_in_the_largest_principal_value_percent": 1}, "r²SCAN": {"overlap_of_the_atoms'_spins": 0.94, "shells_with_the_same_sign_of_a": "5 of 5", "same_strongest_shell": true, "mean_change_in_the_largest_principal_value_percent": 8}, "PBEsol": {"overlap_of_the_atoms'_spins": 0.82, "shells_with_the_same_sign_of_a": "5 of 5", "same_strongest_shell": true, "mean_change_in_the_largest_principal_value_percent": 30}}, "host_crystal": {"space_group": "F-43m", "primitive_cell_Å": ["1.8049 -1.8049 0.0000", "-1.8049 0.0000 -1.8049", "1.8049 1.8049 0.0000"], "supercell_matrix": [[-3, 0, 3], [-3, 0, -3], [-3, -6, -3]], "nearest_image_Å": 10.8}, "run_times": ["a rough start in PBEsol or PBEsol+U, an HSE06 relaxation, and the couplings in HSE06 and then in the three other methods, in VASP (215 atoms): 1,619 s on 16 vCPUs (Intel Xeon).", "a rough start in PBEsol or PBEsol+U and an HSE06 relaxation of the other state, in VASP (215 atoms): 1,401 s on 16 vCPUs (AMD EPYC)."]}